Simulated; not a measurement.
{"formula": "RbK2TcO4", "space_group": "I-42m", "property": "electric field gradients and quadrupole couplings", "method": {"name": "r²SCAN", "program": "dft", "known_error": "In our tests on 74 crystals, 83 quadrupole couplings of various elements lay typically 10% from the measured ones, and within 25% four times in five, though small ones can be far off."}, "notes": ["The gradients are for atoms at rest. Vzz is the tensor's principal value of largest size. A coupling is the size of eQVzz/h, for the isotope's tabulated quadrupole moment Q (Stone, IAEA, INDC(NDS)-0833, 2021)."], "structure": {"cell": {"a": 6.339, "c": 7.641}, "sites": [["Rb", "2a", 0, 0, 0], ["K", "4d", 0, 0.5, 0.25], ["Tc", "2b", 0, 0, 0.5], ["O", "8i", 0.1903, 0.1903, 0.4208]], "relaxed_in": "r²SCAN", "starting_structure": "a calculated one from the Alexandria database"}, "values": {"sites": {"Rb": {"Vzz_1e21_V_per_m2": 4.35, "asymmetry": 0.0, "isotope": "87Rb", "quadrupole_coupling_size_MHz": 14.0, "highest_NQR_line_MHz": 7.02}, "K": {"Vzz_1e21_V_per_m2": 2.0, "asymmetry": 0.0, "Vzz_axis": "along c", "isotope": "39K", "quadrupole_coupling_size_MHz": 2.92, "highest_NQR_line_MHz": 1.46}, "Tc": {"Vzz_1e21_V_per_m2": 6.1, "asymmetry": 0.0, "isotope": "99Tc", "quadrupole_coupling_size_MHz": 19.0, "highest_NQR_line_MHz": 3.17}, "O": {"Vzz_1e21_V_per_m2": 6.51, "asymmetry": 0.47, "isotope": "17O", "quadrupole_coupling_size_MHz": 4.03, "highest_NQR_line_MHz": 1.16}}}, "ground_state": {"method": "r²SCAN", "program": "dft", "energy_above_hull_meV_per_atom": 10, "magnetic_order": "none"}, "notes_on_the_results": {"notes": ["The remaining notes are on the crystal's structure and ground state.", "At its size, the gap in r²SCAN is typically 20 to 40% too narrow, by our tests, and can be under half the real one."]}, "run_times": {"this_property": ["r²SCAN single point with electric field gradients (8 atoms, 7×7×7 k-mesh): 17 s on 4 vCPUs (Intel Xeon)."]}}